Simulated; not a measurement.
{"formula": "InBr3", "space_group": "R-3", "property": "point defect", "of": {"defect": "interstitial Br"}, "method": {"name": "r²SCAN+rVV10 supercell at one k-point, searched from several starting structures in PBEsol, corrected for its size, and set against HSE06's band edges", "program": "VASP 6.6.1, with our DFT code for the band edges and the permittivity, and pydefect 0.10.1 for the correction"}, "notes": ["Charges from +5 to −1 were calculated, in a supercell of 48 atoms whose images lie 12.0 Å apart. There, at one mean-value k-point, away from Γ, VASP relaxed 27 defect structures with PBEsol, and then, with r²SCAN+rVV10, the best at each charge that the defect held. A relaxation stops, often at its first step in the second functional, once it is predicted to gain under 4 meV more in the first or 8 meV in the second, and that gain is counted. One that runs out of steps may have up to 50 meV left. The size correction (after Kumagai and Oba) uses a static permittivity of 4.3 to 8.5 by axis.", "Each charge's spin was chosen at a k-point that splits degenerate levels, and in PBEsol unless another came close there, so a higher one may be the true one. Only the nearest neighbours are listed, so longer bonds may be left out.", "The remaining notes are on the crystal's structure and ground state.", "The gap of a halide in r²SCAN+rVV10 is typically 25 to 35% too narrow, by our tests."], "caution": "Some of these results are doubtful; see the notes after them.", "structure": {"cell": {"a": 6.721, "c": 18.9}, "sites": [["In", "6c", 0, 0, 0.1662], ["Br", "18f", 0.0011, 0.3467, 0.418]], "relaxed_in": "r²SCAN+rVV10", "starting_structure": "a calculated one from the Open Quantum Materials Database"}, "values": {"stable_charges": null, "transition_levels": null, "formation_energy_with_fermi_level_at_valence_band_top_eV": null, "formation_energy_with_fermi_level_in_mid_gap_eV": null}, "ground_state": {"method": "r²SCAN+rVV10", "program": "our DFT code", "energy_above_hull_meV_per_atom": 0, "magnetic_order": "none"}, "notes_on_the_results": {"notes": ["The band edges are HSE06's, by our DFT code, 3.8 eV apart. Aligned by the mean electrostatic potential, HSE06's valence-band top lies 0.45 eV below r²SCAN+rVV10's, and its conduction-band bottom 0.19 eV above r²SCAN+rVV10's, whose gap is 3.17 eV with the supercell's settings. Unless it is said below, a deep level stays put while those edges move, so its depth changes by that edge's shift.", "The defect's levels aren't settled, since at a charge of +5 the whole cell rearranged. Started from the same rearrangement, the perfect supercell gains nothing that matters in PBEsol, so the rearrangement is the defect's own, and reaches too far for this cell.", "The study goes on without counting those runs of the defect, so none of the numbers below is settled. That leaves no calculated state at a charge of +5, though one there may be stable. It may lie far lower, so any formation energy below may be far too high, and any charge beyond those that were calculated is a guess. As the Fermi level rises through the gap, the defect's charge goes from +2 to +1, then 0, then −1. (+2/+1) lies 0.06 eV above the valence-band top and 3.75 eV below the conduction-band bottom. (+1/0) lies 2.13 eV above the valence-band top and 1.68 eV below the conduction-band bottom. (0/−1) lies 2.51 eV above the valence-band top and 1.30 eV below the conduction-band bottom. A missing state could only deepen the acceptor level.", "At a charge of −1, it has 2 In at 2.68 Å and 2 Br at 3.10 Å, and 3 Br atoms have moved 0.9 Å away from it. At a charge of 0, with one unpaired electron and 86% of the atoms' spin on two Br, it has 1 In at 2.66 Å and 2 Br at 2.70 to 3.16 Å, and one Br atom has moved 1.4 Å away from it. At a charge of +1, it has 2 Br at 2.47 to 2.51 Å, and 2 Br atoms have moved 0.6 to 0.7 Å away from it. At a charge of +2, with one unpaired electron and 45% of the atoms' spin on two Br, it has 2 Br at 2.48 Å.", "Formation energy, not settled: 2.76 eV with the Fermi level in mid-gap (0.80 eV at the valence-band top and 1.68 eV at the conduction-band bottom), under the conditions of growth that favour the defect most, with a chemical potential, counted from the element at 0 K, of −1.08 eV for Br, in equilibrium with Br₂ gas at 1000 K and 1 bar. Under the conditions that favour it least, it costs 0.19 eV more.", "At a charge of −1 the defect can capture a hole from the valence-band top, which frees 2.51 eV. Its luminescence isn't settled, since its levels aren't, so these numbers are only for information. The atoms then move, by 17.4 amu^½ Å in mass-weighted distance, and give 1.35 eV to phonons, so the emission peaks at 1.16 eV. Of that relaxation, 0.15 eV is the correction for the cell's size, mostly for the ions' polarisation beyond it. The motion and its forces are only those within the cell. By the forces that set off that motion, the phonons' mean energy is 8 meV, and so the Huang–Rhys factor is 163. That makes the band 0.25 eV wide at half its height in the cold, and 0.62 eV at 300 K. The two states' parabolas cross 0.25 eV up, which is the classical barrier to capture without light. Any error in HSE06's gap passes into these energies.", "At a charge of +5 at least one starting structure didn't settle, or rearranged the whole cell, and is left out. That near the valence-band top, and at so high a charge, (+2/+1) may not lie in the gap at all, given the error of the correction for the cell's size.", "These further numbers aren't settled. A state at a charge of +5 isn't counted, since the whole cell rearranged. If it is counted, then by r²SCAN+rVV10's own states, at +5, +4, +3, +2, +1, 0 and −1, the uncounted state at a charge of +5 misses being stable by 1.61 eV."], "on_the_method": {"known_error": "This sort of defect wasn't checked systematically, but donors' levels deeper than 0.1 eV were 0.4 eV from measured ones on average, and anion vacancies' 0.6 eV; formation energies were 0.5 eV off for Schottky and Frenkel pairs, nearly all in halides, and a like calculation of neutral oxygen vacancies was 0.8 eV off."}}, "run_times": {"this_property": ["Our DFT code, r²SCAN single point, 2 runs (8 atoms): 6 s (50 k-points) and 9 s (196 k-points) on 4 vCPUs (Intel Xeon).", "Our DFT code, r²SCAN single point with band energies, 4 runs (8 atoms): from 6 s (50 k-points, bands at 18 k-points) to 8 s (50 k-points, bands at 41 k-points) on 4 vCPUs (Intel Xeon), summing to 27 s.", "Our DFT code, HSE06 single point with band energies (8 atoms, 25 k-points, bands at 5 k-points): 52 s on 16 vCPUs (Intel Xeon).", "Our DFT code, r²SCAN DFPT Γ-point phonons, permittivity and Born charges with their ground state (8 atoms, 50 k-points, further k-points of its own for the field's response): 34 s on 16 vCPUs (Intel Xeon).", "pydefect, finite-size charge corrections, 33 runs: 1 to 5 s each on 4 vCPUs, summing to 85 s.", "Its runs, timed or not, include those on the perfect crystal, and any on an element, but not those behind its hull of competing phases."]}}